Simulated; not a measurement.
{"formula": "La8RuZn2", "space_group": "C2/m", "property": "relaxed structure and formation energy", "method": {"name": "r²SCAN", "program": "dft", "known_error": "On alloys and other crystals with few anions or none in our tests, it missed measured formation enthalpies by 0.05 eV per atom and volumes by 1.5% on average. Its competing phases and elements may have used any of our builds. Put on one zero, their energies agreed within 0.13 meV per atom in nine of ten, but about one magnetic run in fifty ended in another state."}, "notes": ["The hull is built from a list of measured and predicted phases of these elements, in the same method. Most of those were relaxed by a learned potential and then loosely by DFT, which in a few left the potential's cell as it was.", "In our tests the cohesive energies of 22 transition metals missed by 0.4 eV per atom on average, and a compound carries its elements' errors in proportion.", "The states at the Fermi level are averaged over about 0.1 eV.", "A label such as La1 counts that element's sites, in the structure's order.", "The formation energy is relative to double hcp La, hcp Ru and hcp Zn.", "Our list of phases has no other structure of this formula, so none was compared."], "values": {"formation_energy_eV_per_atom": -0.182, "energy_above_hull_meV_per_atom": 60, "cohesive_energy_eV_per_atom": 3.88, "band_gap_eV": 0.0, "states_at_fermi_level_per_eV_per_atom": 1.1, "unenhanced_sommerfeld_coefficient_mJ_per_K2_per_mol_of_atoms": 2.6, "density_g_per_cm3": 6.55, "volume_Å3_per_atom": 30.95, "magnetic_order": "none", "dimensions_of_bonding": 3, "is_polar": false, "nearest_neighbours_Å": {"La–Ru": 2.7, "La–Zn": 3.1}, "neighbours": {"La1": "2 Zn at 3.48 Å, 10 La at 3.57 to 3.90 Å and 1 Ru at 3.86 Å", "La2": "1 Ru at 2.70 Å, 3 Zn (2 at 3.26 and 1 at 3.67 Å) and 7 La at 3.48 to 3.90 Å", "La3": "3 Zn (2 at 3.10 and 1 at 3.19 Å) and 8 La at 3.48 to 3.92 Å", "La4": "2 Ru at 3.01 Å, 1 Zn at 3.23 Å and 7 La at 3.44 to 3.78 Å", "Ru": "8 La (2 at 2.70, 4 at 3.01 and 2 at 3.86 Å)", "Zn": "9 La at 3.10 to 3.67 Å"}, "lowest_mixture_of_other_formulas": [{"formula": "La2Zn", "space_group": "I4/mmm", "share_of_atoms": 0.545, "formation_energy_eV_per_atom": -0.242, "structure_is_by_analogy": true}, {"formula": "La4Ru", "space_group": "I4_1/amd", "share_of_atoms": 0.455, "formation_energy_eV_per_atom": -0.244, "structure_is_from": "Alexandria"}], "energy_above_that_mixture_meV_per_atom": 60}, "structure": {"cell": {"a": 18.467, "b": 4.953, "c": 7.455, "beta": 93.14}, "sites": [["La", "4i", 0.096, 0, 0.4724], ["La", "4i", 0.1456, 0, 0.9882], ["La", "4i", 0.2844, 0, 0.6902], ["La", "4i", 0.4871, 0, 0.2265], ["Ru", "2a", 0, 0, 0], ["Zn", "4i", 0.3144, 0, 0.2724]], "relaxed_in": "r²SCAN", "before_relaxation": {"source": "a calculated one from the Alexandria database", "space_group": "C2/m", "cell": {"a": 18.438, "b": 4.992, "c": 7.419, "beta": 94.2}, "sites": [["La", "4i", 0.0962, 0, 0.4753], ["La", "4i", 0.1471, 0, 0.9911], ["La", "4i", 0.2861, 0, 0.6849], ["La", "4i", 0.4878, 0, 0.2273], ["Ru", "2a", 0, 0, 0], ["Zn", "4i", 0.3145, 0, 0.2661]]}}, "notes_on_the_results": {"notes": ["DFT reaches this structure both by itself and after a learned potential has taken the relaxation's first steps. No distortion of lower symmetry was looked for, except any that an order of spins or orbitals brings, so the crystal may be unstable against one.", "No lower state came from starting with parallel or opposed spins."]}, "run_times": {"relaxation_and_ground_state": ["The learned potential PET-MAD, first guess at the structure, which DFT may not use (11 atoms): 18 s on 4 vCPUs (AMD EPYC).", "r²SCAN single point, 5 runs (11 atoms): from 20 s (98 k-points, light settings) to 83 s (36 k-points, spin-polarised) on 4 vCPUs (AMD EPYC), summing to 3.6 min.", "r²SCAN single point, 18 runs: from 11 s (11 atoms, 135 k-points, spin-polarised, light settings) to 39 s (22 atoms, 49 k-points, spin-polarised, light settings) on 16 vCPUs (AMD EPYC), summing to 8.1 min.", "r²SCAN relaxation, 4 runs (11 atoms): from 14 s (120 k-points, 6 steps) to 42 s (135 k-points, 10 steps) on 16 vCPUs (AMD EPYC), summing to 1.8 min.", "r²SCAN single point with band energies (11 atoms, 162 k-points, bands at 225 k-points): 28 s on 16 vCPUs (AMD EPYC).", "Together these used 3.0 vCPU-hours."]}}